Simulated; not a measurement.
{"material": "amorphous SiO₂/largely crystalline HfO₂ with an oxide layer of 50% Gd and 50% Tm", "family": "dipole layers between amorphous silica and largely crystalline hafnia", "design": {"dopant": "Tm", "codopant": "Gd", "share": 50}, "added_cations_1e14_per_cm2": {"Gd": 3.63, "Tm": 3.63}, "method": "Learned potentials made this structure. NEP89 quenched the two films, and PET-MAD relaxed them, and then, with every mass set to 25 u, melted the middle of the stack at 5000 K, held it at 3200 K for 4.5 ps, cooled it to 1400 K in 9 ps and then to 100 K, and relaxed it. r²SCAN in VASP at 420 eV (PAW, Γ point, dipole correction) then relaxed it for up to 12 steps, towards 0.12 eV/Å. Atoms tagged 0 stayed where the potentials put them, and those tagged 2 moved as one body. A threshold shift is the vacuum step of a blank, which is the same stack with a layer of HfO₂, less this stack's. The learned potential is poor for open 4f shells, so it melted Y in place of Gd, and only the DFT relaxation tells the two apart. There Gd is trivalent, with its 4f electrons held in the core, so their levels are left out of the gap. The learned potential is poor for open 4f shells, so it melted Lu in place of Tm, and only the DFT relaxation tells the two apart. There Tm is trivalent, with its 4f electrons held in the core, so their levels are left out of the gap. Our DFT code has no PAW file of Eu, Gd or Yb with 4f in the core, so VASP calculated these cells. The undoped ones are our DFT code's.", "check_against_measurements": "This method missed its check: for six elements, differences between mean shifts were 0.32 V off, where 0.25 was allowed and predicting no change gives 0.44. That supports a large change's direction, and not its size. The other quantities are unchecked. Measured with Gd alone, in other stacks: about −0.35 V from a cap of unknown dose, though +0.11 V without the gate's silicon overlayer (Caraveo-Frescas et al., Applied Physics Letters, 2012). No measured shift was compared for Tm.", "limits": "There is no silicon channel, gate metal or fixed charge, and the layer was put at the interface by hand. The potentials have no explicit long-range electrostatics. PET-MAD's energies favour large dipoles more than r²SCAN's do, so it probably exaggerates differences between layers. The slab's free faces can set its gap. The melt's height is fixed by an assumed volume for each oxide, which the added thickness mostly repeats.", "note": "This is one small glass. Its step scatters from glass to glass by 0.6 to 1.2 V, depending on the layer, so only the mean of many is a prediction. A state's shares are of its weight inside VASP's PAW spheres, and another division would give other shares.", "caution": "Some of these results are doubtful; see the notes after them.", "zero_of_the_shifts": "The blank only adds HfO₂ to HfO₂, which should shift nothing, yet its vacuum step lies 0.26 ± 0.05 V from that of the stack with no layer, for an unknown cause. So the zero of these shifts is unsure by about that much, and those from the blank were mostly more negative than the measured ones.", "threshold_shift_of_all_cells_V": {"mean": -0.281, "standard_error": 0.082, "cells": 128, "mean_from_the_stack_with_no_layer": -0.016}, "r2SCAN": {"vacuum_step_hafnia_less_silica_eV": -3.162, "slab_gap_eV": 2.799, "highest_filled_state_shares": {"O": 0.93, "Si": 0.01, "Hf": 0.0, "Tm": 0.03, "Gd": 0.03}, "lowest_empty_state_shares": {"O": 0.14, "Si": 0.0, "Hf": 0.86, "Tm": 0.0, "Gd": 0.0}, "threshold_shift_V": 1.502, "largest_force_left_eV_per_angstrom": 0.156, "dopants": {"Gd": {"effective_coordination_number": 5.26, "oxygen_bond_angstrom": 2.283, "share_of_its_oxygens_on_Si": 0.55, "share_of_its_oxygens_on_Hf": 0.6}, "Tm": {"effective_coordination_number": 5.2, "oxygen_bond_angstrom": 2.202, "share_of_its_oxygens_on_Si": 0.6, "share_of_its_oxygens_on_Hf": 0.55}}, "Si_O_Si_bridges": 37, "oxygens_on_one_Si": 22, "O_O_bonds": 0}, "structure_from_the_learned_potentials": {"cell_angstrom": [10.5, 10.5, 29.0], "elements": "O O O O O O Si O O O O Si O Si O O O O O O Si Si O O O Si O O Si Si O O Si O O O Si Si O O O Si O Si O Si O O O O O Si Si Si O O Si Si O Si O Si O Si O O O Si O O O Si O Hf Hf O O Hf O Hf Hf O O Hf O O Hf O O O O O Hf Hf Hf O O O O O O Hf O Hf O O O Hf O Hf O Hf Hf Hf O O Hf O O O O O O Hf O O O O O O O O Hf O O O Hf Hf O O Hf Hf O O O O O O O O O Tm O O O Gd Tm Gd Gd Tm Tm Gd O O", "tags": "01110010100100101010101110010100001011001011010001100111001001001101110112221122112222222111111122212222122211122111112121111222112112212122211111111111111111111111", "positions_angstrom": [[5.513, 0.102, 5.51], [9.522, 0.855, 9.855], [5.264, 7.513, 13.657], [6.215, 7.039, 10.424], [1.048, 9.253, 6.273], [4.401, 6.578, 8.398], [4.338, 3.699, 9.697], [0.268, 1.223, 5.469], [5.586, 0.682, 12.441], [9.171, 1.807, 7.455], [7.974, 6.078, 5.341], [0.493, 1.04, 16.799], [6.774, 4.021, 6.319], [9.333, 6.546, 8.082], [7.51, 2.146, 11.154], [2.059, 8.61, 8.587], [0.259, 9.474, 13.432], [5.366, 3.629, 8.4], [9.438, 6.44, 9.678], [2.837, 3.448, 8.96], [5.161, 7.633, 9.391], [8.251, 4.642, 6.119], [4.898, 2.457, 10.605], [3.099, 5.291, 14.133], [3.142, 2.606, 14.059], [6.03, 10.327, 8.524], [4.247, 4.987, 6.356], [6.295, 0.217, 10.028], [10.263, 1.562, 8.607], [2.29, 8.344, 10.13], [8.074, 7.434, 7.528], [4.642, 2.486, 6.102], [9.298, 1.867, 5.835], [9.106, 3.44, 5.397], [9.889, 2.28, 12.2], [2.879, 0.58, 6.009], [6.029, 1.421, 11.115], [10.267, 6.795, 11.011], [4.71, 0.629, 7.983], [7.489, 8.835, 5.414], [5.669, 2.883, 15.93], [4.408, 0.924, 6.393], [0.032, 5.648, 12.097], [1.738, 9.182, 12.803], [7.22, 0.104, 7.47], [6.525, 3.927, 14.969], [5.75, 8.758, 8.287], [9.016, 5.047, 7.508], [2.831, 7.26, 6.453], [1.89, 1.435, 10.621], [1.622, 9.356, 11.166], [1.318, 0.357, 6.389], [1.547, 7.996, 7.18], [1.706, 2.891, 9.991], [1.788, 3.755, 11.385], [1.407, 6.961, 10.496], [7.268, 7.373, 6.094], [4.265, 6.544, 6.776], [9.813, 1.768, 16.019], [5.257, 3.793, 6.788], [1.049, 0.831, 7.926], [2.328, 3.92, 14.649], [5.643, 7.14, 6.134], [7.098, 10.354, 5.858], [4.267, 4.934, 10.816], [3.894, 8.201, 10.359], [0.276, 7.023, 7.462], [8.921, 1.333, 11.294], [2.487, 3.694, 16.21], [0.303, 2.997, 9.173], [8.124, 0.929, 5.197], [9.252, 9.168, 12.816], [2.151, 9.871, 19.971], [0.47, 1.857, 23.373], [0.47, 7.112, 23.371], [5.723, 3.01, 23.794], [0.339, 10.08, 17.684], [3.846, 1.672, 15.806], [9.224, 8.261, 23.796], [9.221, 9.697, 22.267], [0.704, 0.69, 19.75], [7.413, 9.561, 18.234], [2.215, 8.259, 23.797], [7.47, 7.113, 23.376], [7.47, 0.607, 21.786], [3.969, 0.607, 21.784], [2.22, 4.446, 22.274], [5.72, 8.261, 23.803], [9.22, 5.819, 23.744], [5.785, 4.627, 20.172], [5.733, 1.844, 19.713], [2.167, 5.106, 20.003], [5.528, 8.632, 18.22], [4.23, 6.773, 15.171], [7.36, 0.59, 19.623], [8.838, 7.572, 16.724], [7.474, 3.334, 21.979], [3.97, 5.859, 21.789], [0.473, 5.85, 21.791], [3.97, 9.974, 18.007], [0.472, 3.324, 21.982], [3.97, 7.11, 23.375], [5.717, 0.569, 23.741], [2.219, 9.694, 22.266], [5.633, 9.864, 20.099], [0.47, 8.574, 21.973], [2.223, 5.817, 23.745], [5.722, 4.45, 22.27], [1.954, 0.844, 16.2], [2.302, 8.728, 17.755], [7.564, 4.63, 17.999], [5.72, 9.698, 22.272], [9.224, 4.448, 22.273], [7.522, 5.71, 19.669], [0.762, 7.62, 18.554], [8.988, 7.155, 19.594], [3.99, 0.816, 19.587], [4.133, 4.766, 18.147], [2.218, 3.006, 23.802], [9.307, 10.234, 20.028], [3.97, 3.332, 21.985], [8.151, 3.925, 15.497], [3.606, 7.622, 18.792], [4.178, 5.946, 19.673], [2.291, 1.962, 19.959], [9.219, 0.567, 23.74], [3.971, 8.581, 21.986], [0.47, 0.6, 21.788], [3.938, 2.055, 17.873], [9.226, 4.65, 20.224], [7.469, 5.86, 21.792], [4.711, 0.078, 15.273], [9.312, 8.583, 18.212], [9.22, 3.009, 23.799], [5.718, 5.819, 23.744], [6.007, 7.059, 19.373], [7.47, 1.863, 23.369], [0.248, 5.894, 19.579], [7.469, 8.581, 21.985], [2.219, 0.564, 23.738], [3.969, 1.859, 23.37], [9.093, 3.341, 17.289], [8.002, 2.035, 18.363], [9.568, 8.086, 11.631], [2.526, 7.801, 13.102], [0.849, 3.821, 14.035], [7.973, 5.977, 13.291], [0.421, 2.019, 18.176], [0.104, 4.636, 17.999], [8.661, 10.48, 12.108], [6.629, 3.742, 13.381], [5.767, 3.336, 18.157], [5.589, 7.76, 16.442], [8.218, 8.768, 13.939], [5.821, 5.396, 15.277], [6.119, 5.808, 12.197], [1.552, 1.876, 12.612], [2.221, 3.552, 18.314], [7.487, 7.186, 15.075], [2.339, 5.647, 12.038], [4.639, 9.718, 13.427], [9.226, 4.173, 13.315], [2.625, 10.469, 13.241], [2.787, 7.829, 16.123]]}, "structure_after_r2SCAN": {"cell_angstrom": [10.5, 10.5, 29.0], "elements": "O O O O O O Si O O O O Si O Si O O O O O O Si Si O O O Si O O Si Si O O Si O O O Si Si O O O Si O Si O Si O O O O O Si Si Si O O Si Si O Si O Si O Si O O O Si O O O Si O Hf Hf O O Hf O Hf Hf O O Hf O O Hf O O O O O Hf Hf Hf O O O O O O Hf O Hf O O O Hf O Hf O Hf Hf Hf O O Hf O O O O O O Hf O O O O O O O O Hf O O O Hf Hf O O Hf Hf O O O O O O O O O Tm O O O Gd Tm Gd Gd Tm Tm Gd O O", "tags": "01110010100100101010101110010100001011001011010001100111001001001101110112221122112222222111111122212222122211122111112121111222112112212122211111111111111111111111", "positions_angstrom": [[5.513, 0.102, 5.51], [9.549, 0.727, 9.788], [5.322, 7.226, 13.551], [6.234, 7.035, 10.407], [1.048, 9.253, 6.273], [4.401, 6.578, 8.398], [4.348, 3.672, 9.678], [0.268, 1.223, 5.469], [5.642, 0.715, 12.469], [9.171, 1.807, 7.455], [7.974, 6.078, 5.341], [0.676, 0.724, 16.658], [6.774, 4.021, 6.319], [9.333, 6.546, 8.082], [7.619, 2.045, 11.115], [2.059, 8.61, 8.587], [0.346, 9.528, 13.41], [5.366, 3.629, 8.4], [9.423, 6.462, 9.681], [2.837, 3.448, 8.96], [5.172, 7.63, 9.378], [8.251, 4.642, 6.119], [4.989, 2.49, 10.615], [3.286, 5.028, 13.991], [3.259, 2.312, 13.906], [6.03, 10.327, 8.524], [4.247, 4.987, 6.356], [6.264, 0.186, 10.046], [10.263, 1.562, 8.607], [2.302, 8.294, 10.115], [8.074, 7.434, 7.528], [4.642, 2.486, 6.102], [9.298, 1.867, 5.835], [9.106, 3.44, 5.397], [10.022, 1.966, 12.165], [2.879, 0.58, 6.009], [6.088, 1.417, 11.12], [10.343, 6.676, 10.977], [4.71, 0.629, 7.983], [7.489, 8.835, 5.414], [5.856, 2.577, 15.758], [4.408, 0.924, 6.393], [0.098, 5.41, 11.916], [1.783, 8.966, 12.806], [7.22, 0.104, 7.47], [6.706, 3.64, 14.821], [5.75, 8.758, 8.287], [9.016, 5.047, 7.508], [2.831, 7.26, 6.453], [2.038, 1.268, 10.488], [1.616, 9.263, 11.187], [1.318, 0.357, 6.389], [1.547, 7.996, 7.18], [1.774, 2.768, 9.993], [1.897, 3.506, 11.45], [1.454, 6.878, 10.433], [7.268, 7.373, 6.094], [4.265, 6.544, 6.776], [9.973, 1.424, 15.881], [5.257, 3.793, 6.788], [1.049, 0.831, 7.926], [2.506, 3.659, 14.497], [5.643, 7.14, 6.134], [7.098, 10.354, 5.858], [4.259, 4.916, 10.771], [3.912, 8.191, 10.366], [0.276, 7.023, 7.462], [8.971, 1.135, 11.242], [2.797, 3.451, 16.047], [0.315, 2.94, 9.276], [8.124, 0.929, 5.197], [9.342, 9.078, 12.836], [2.372, 9.531, 19.816], [0.704, 1.543, 23.182], [0.705, 6.798, 23.181], [5.958, 2.696, 23.604], [0.577, 9.748, 17.53], [4.05, 1.402, 15.621], [9.459, 7.948, 23.605], [9.456, 9.383, 22.077], [0.929, 0.354, 19.573], [7.642, 9.215, 18.08], [2.45, 7.946, 23.607], [7.704, 6.799, 23.186], [7.704, 0.294, 21.596], [4.204, 0.294, 21.594], [2.455, 4.132, 22.084], [5.955, 7.947, 23.613], [9.455, 5.505, 23.554], [6.025, 4.291, 20.003], [5.958, 1.488, 19.541], [2.394, 4.787, 19.834], [5.742, 8.306, 18.089], [4.418, 6.424, 15.097], [7.592, 0.26, 19.433], [9.146, 7.226, 16.579], [7.708, 3.02, 21.789], [4.205, 5.545, 21.599], [0.708, 5.536, 21.601], [4.186, 9.635, 17.863], [0.706, 3.011, 21.792], [4.204, 6.796, 23.185], [5.952, 0.256, 23.551], [2.454, 9.381, 22.076], [5.868, 9.532, 19.938], [0.705, 8.26, 21.782], [2.458, 5.503, 23.555], [5.956, 4.136, 22.08], [2.155, 0.638, 16.087], [2.524, 8.387, 17.659], [7.801, 4.303, 17.845], [5.954, 9.384, 22.082], [9.459, 4.134, 22.083], [7.755, 5.378, 19.496], [0.979, 7.297, 18.439], [9.211, 6.809, 19.415], [4.219, 0.489, 19.399], [4.384, 4.457, 17.983], [2.453, 2.693, 23.612], [9.532, 9.903, 19.871], [4.205, 3.019, 21.795], [8.322, 3.618, 15.364], [3.841, 7.306, 18.686], [4.422, 5.617, 19.499], [2.513, 1.597, 19.772], [9.454, 0.253, 23.549], [4.206, 8.267, 21.796], [0.704, 0.287, 21.598], [4.175, 1.722, 17.702], [9.458, 4.317, 20.056], [7.704, 5.546, 21.601], [4.926, -0.202, 15.153], [9.547, 8.252, 18.059], [9.455, 2.695, 23.609], [5.953, 5.505, 23.554], [6.24, 6.705, 19.183], [7.705, 1.55, 23.178], [0.469, 5.56, 19.39], [7.704, 8.268, 21.795], [2.454, 0.251, 23.548], [4.204, 1.546, 23.18], [9.296, 3.017, 17.115], [8.206, 1.71, 18.201], [9.74, 7.907, 11.781], [2.335, 7.489, 13.05], [0.974, 3.634, 14.029], [8.112, 5.795, 13.181], [0.569, 1.694, 18.047], [0.31, 4.319, 17.821], [8.644, 10.256, 11.995], [6.79, 3.514, 13.235], [6.0, 2.995, 17.989], [5.775, 7.442, 16.337], [8.325, 8.68, 13.982], [5.992, 5.091, 15.191], [6.23, 5.621, 12.06], [1.68, 1.501, 12.511], [2.439, 3.224, 18.128], [7.673, 6.944, 14.99], [2.393, 5.485, 11.962], [4.902, 9.505, 13.268], [9.385, 3.93, 13.156], [2.846, 10.125, 13.223], [2.971, 7.451, 16.06]]}, "notes_on_the_results": {"known_limit": "Where our DFT code holds a lanthanide's 4f shell in the core, it uses pslibrary's PAW files with an added f projector. That projector was set by agreement with VASP, so a repeat in VASP isn't wholly independent. "}, "run_times": ["melt and quench of 2 cells with the learned potential PET-MAD, 64 runs (164 atoms): 3,252 to 5,712 s each on 4 vCPUs (AMD EPYC, Intel Xeon).", "r²SCAN relaxation in VASP, 128 runs (164 atoms): 1,380 to 11,804 s each on 16 vCPUs (AMD EPYC, Intel Xeon).", "HSE06 single point in VASP, 4 runs (164 atoms): 1,364 to 2,276 s each on 16 vCPUs (AMD EPYC)."]}